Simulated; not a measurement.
{"formula": "Hf3PtC", "space_group": "Cmcm", "property": "Bader charges", "method": {"name": "r²SCAN, with Bader's analysis of the density", "program": "our DFT code", "known_error": "In our tests on over 100 crystals, our DFT code's and VASP's mean charges of an element differed by 0.01 e in the median, and by about 0.3 e at most, in perchlorates, where our DFT code's match a calculation with all the electrons."}, "notes": ["Sites are numbered by element in the order of the structure's list, and are given only where an element's atoms differ by 0.05 e or more.", "A Bader charge is not an oxidation state: in a salt it's usually smaller, and in an alloy it also counts how the atoms share the space.", "Our own script averages the atoms' charges, and gives any maximum of the density on a bond between two like atoms of a non-metal or metalloid to those atoms.", "Electrons between the atoms, as in an electride, count as an atom's unless the density has a maximum there.", "The values leave out spin–orbit coupling."], "structure": {"cell": {"a": 3.321, "b": 11.567, "c": 8.852}, "sites": [["Hf", "4c", 0, 0.0563, 0.25], ["Hf", "8f", 0, 0.3718, 0.0588], ["Pt", "4c", 0, 0.747, 0.25], ["C", "4a", 0, 0, 0]], "relaxed_in": "r²SCAN", "starting_structure": "a calculated one from the Alexandria database"}, "values": {"mean_charges_e": {"Hf": 1.57, "Pt": -2.44, "C": -2.28}, "charges_of_unlike_sites_e": {"Hf1": 1.43, "Hf2": 1.65}, "mean_basin_volumes_Å3": {"Hf": 14.3, "Pt": 27.8, "C": 14.3}}, "ground_state": {"method": "r²SCAN", "program": "our DFT code", "energy_above_hull_meV_per_atom": 0, "magnetic_order": "none"}, "run_times": {"this_property": ["Our DFT code, r²SCAN single point with Bader charges (10 atoms, 600 k-points): 59 s on 4 vCPUs (AMD EPYC)."]}}